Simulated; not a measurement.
{"formula": "CsAg3Se2", "space_group": "C2/m", "property": "electric field gradients and quadrupole couplings", "method": {"name": "r²SCAN+rVV10", "program": "dft", "known_error": "In our tests on 74 crystals, 83 quadrupole couplings of various elements lay typically 10% from the measured ones, and within 25% four times in five, though small ones can be far off."}, "notes": ["The gradients are for atoms at rest. Vzz is the tensor's principal value of largest size. A coupling is the size of eQVzz/h, for the isotope's tabulated quadrupole moment Q (Stone, IAEA, INDC(NDS)-0833, 2021). A site's number counts its element's sites in the structure's order.", "The remaining notes are on the crystal's structure and ground state.", "r²SCAN+rVV10 puts Cu's and Ag's filled d levels too high, so such a compound's gap is typically 0.6 to 1.1 eV too narrow, and can close."], "caution": "Some of these results are doubtful; see the notes after them.", "values": {"sites": {"Cs": {"Vzz_1e21_V_per_m2": -5.61, "asymmetry": 0.08, "Vzz_axis": "at 43° to its shortest bond (to Se)", "isotope": "133Cs", "quadrupole_coupling_size_MHz": 0.466, "highest_NQR_line_MHz": 0.1}, "Ag1": {"Vzz_1e21_V_per_m2": 11.9, "asymmetry": 0.24}, "Ag2": {"Vzz_1e21_V_per_m2": -7.48, "asymmetry": 0.72}, "Ag3": {"Vzz_1e21_V_per_m2": 9.62, "asymmetry": 0.5}, "Se1": {"Vzz_1e21_V_per_m2": -3.01, "asymmetry": 0.94}, "Se2": {"Vzz_1e21_V_per_m2": 9.01, "asymmetry": 0.44}}}, "structure": {"cell": {"a": 16.583, "b": 4.377, "c": 9.137, "beta": 112.23}, "sites": [["Cs", "4i", 0.138, 0, 0.0459], ["Ag", "4i", 0.0573, 0, 0.4051], ["Ag", "4i", 0.3112, 0, 0.5573], ["Ag", "4i", 0.4128, 0, 0.3638], ["Se", "4i", 0.1948, 0, 0.6879], ["Se", "4i", 0.4767, 0, 0.776]], "relaxed_in": "r²SCAN+rVV10", "starting_structure": "a measured one from the Crystallography Open Database"}, "ground_state": {"method": "r²SCAN+rVV10", "program": "dft", "energy_above_hull_meV_per_atom": 0, "magnetic_order": "none"}, "notes_on_the_results": {"notes": ["Where the asymmetry is near 1, Vzz's sign and axis say little."]}, "run_times": {"this_property": ["r²SCAN+rVV10 single point with electric field gradients (12 atoms, 144 k-points): 10 s on 16 vCPUs (AMD EPYC)."]}}